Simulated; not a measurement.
{"formula": "Ba7Cl2F12", "space_group": "P-6", "property": "effective masses", "method": {"name": "r²SCAN without spin–orbit coupling or phonons, as the bare bands' conductivity masses, averaged over each edge's carriers at 300 K", "program": "The DFT code and BoltzTraP2 26.3.1", "known_error": "We have no test on bands as narrow as its holes', whose masses depend strongly on the functional, and whose real carriers often hop as small polarons, while in our tests the electrons' masses of 12 semiconductors were 8% off HSE06's."}, "notes": ["A carrier's mass is the harmonic mean over directions.", "The distance to the next band is the least at one k-point, among the states within 0.1 eV of the edge.", "Values are capped at 50 mₑ. A heavier mass is only rough, and the interpolation's noise can make it far too light.", "The remaining notes are on the crystal's structure and ground state.", "The gap of a halide in r²SCAN is typically 25 to 35% too narrow, by our tests."], "values": {"electron_mass_mₑ": 0.67, "electron_masses_by_direction_mₑ": {"in the ab plane": 0.82, "along c": 0.49}, "electron_density_of_states_mass_mₑ": 0.68, "effective_density_of_conduction_states_at_300_K_per_cm3": 1.4e+19, "conduction_bottom_at": "Γ", "distance_to_the_next_conduction_band_eV": 0.69, "hole_mass_mₑ": 8.4, "hole_masses_by_direction_mₑ": {"in the ab plane": "over 50", "along c": 2.9}, "hole_density_of_states_mass_mₑ": 8.6, "effective_density_of_valence_states_at_300_K_per_cm3": 6.3e+20, "valence_top_at": "Γ", "distance_to_the_next_valence_band_eV": 0.0}, "structure": {"cell": {"a": 10.638, "c": 4.166}, "sites": [["Ba", "1a", 0, 0, 0], ["Ba", "3j", 0.409, 0.1095, 0], ["Ba", "3k", 0.1128, 0.7112, 0.5], ["Cl", "1c", "1/3", "2/3", 0], ["Cl", "1f", "2/3", "1/3", 0.5], ["F", "3j", 0.1217, 0.2767, 0], ["F", "3j", 0.4314, 0.3688, 0], ["F", "3k", 0.0494, 0.4358, 0.5], ["F", "3k", 0.2159, 0.1179, 0.5]], "relaxed_in": "r²SCAN", "starting_structure": "a calculated one from the Materials Project"}, "ground_state": {"method": "r²SCAN", "program": "dft", "energy_above_hull_meV_per_atom": 2, "magnetic_order": "none"}, "notes_on_the_results": {"notes": ["Holes, whose edge lies at Γ: 130 mₑ in the ab plane and 2.91 along c, with a harmonic mean of 8.37. Their density-of-states mass, with all bands and valleys, is 8.61 mₑ. At the edge's own wavevector, the next band lies 0.06 eV lower. Among the states within 0.1 eV of the edge, that vertical distance falls to zero."]}, "run_times": {"this_property": ["r²SCAN single point with band energies, 5 runs (21 atoms, 54 k-points): from 12 s (bands at 24 k-points) to 95 s (bands at 320 k-points) on 16 vCPUs (AMD EPYC), summing to 3.6 min.", "BoltzTraP2, band interpolation and Boltzmann transport (21 atoms, 7 bands, 136 irreducible k-points): 7 s on 4 vCPUs (Intel Xeon).", "Together these used 58 vCPU-minutes."]}}